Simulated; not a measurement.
{"formula": "CuMgO2", "space_group": "Cmme", "property": "band gap", "method": {"name": "HSE06, without phonons or spin–orbit coupling", "program": "dft", "known_error": "In our tests on nine magnetic oxides of copper, HSE06's gap was always wider than the measured one, by 1.4 eV on average."}, "notes": ["Whether the gap is direct is judged in the zone of the magnetic cell, which is twice as large as the crystal's primitive cell and folds its bands.", "Excitations within a partly filled d shell can absorb light far below this gap.", "The remaining notes are on the crystal's structure and ground state.", "r²SCAN can choose the wrong magnetic order, or give one to a crystal that really has none."], "caution": "The crystal's structure or ground state is in some doubt; see the notes after the results.", "structure": {"cell": {"a": 6.069, "b": 8.147, "c": 3.05}, "sites": [["Cu", "4e", 0.25, 0.25, 0], ["Mg", "4d", 0, 0, 0.5], ["O", "4a", 0.25, 0, 0], ["O", "4g", 0, 0.25, 0.4015]], "relaxed_in": "r²SCAN", "starting_structure": "a calculated one from the Materials Project"}, "values": {"band_gap_eV": 3.03, "gap_type": "indirect", "least_direct_gap_eV": 3.07, "sizes_of_the_largest_moments_within_atomic_spheres_μB": {"Cu": 0.71, "O": 0.12}}, "ground_state": {"method": "r²SCAN", "program": "dft", "energy_above_hull_meV_per_atom": 38, "band_gap_eV": 0.52, "magnetic_order": "antiferromagnetic"}, "notes_on_the_results": {"notes": ["The remaining notes are on the crystal's structure and ground state.", "Learned potentials relaxed some other structures of this formula and put them higher, and DFT didn't calculate them, so one may still be lower."]}, "run_times": {"this_property": ["HSE06 single point with band energies (16 atoms, 48 k-points, bands at 2 k-points, spin-polarised): 2.1 min on 16 vCPUs (Intel Xeon)."]}}